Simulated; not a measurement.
{"formula": "CaAgAs", "space_group": "P-62m", "property": "Seebeck coefficient against doping and temperature", "of": {"carriers": "electrons"}, "method": {"name": "Boltzmann equation at a constant relaxation time, on HSE06's bands with spin–orbit coupling, as our own script fitted them to its levels and r²SCAN's", "program": "The DFT code and BoltzTraP2 26.3.1", "known_error": "In our tests on five undoped semimetals at 300 K, it had the wrong sign in two, and missed the measured coefficients by 8 to 79 μV/K, while it gave another, Fe₂VAl, a false gap of about 1 eV. In later tests with the DFT code on ScAs and WSi₂, whose bands overlap by over 1 eV, it had the right signs, and missed their small coefficients by up to 7 μV/K. In our tests on 16 doped crystals with gaps under 1 eV in r²SCAN, it missed 66 measured coefficients by 20 μV/K in the median, and nine in ten by under 70."}, "notes": ["BoltzTraP2 interpolated the bands from 94 k-points that symmetry leaves distinct, and misses further points near the edges by about 2 meV.", "Each mass is that of one parabolic band with as many electrons and the same conductivity or Seebeck coefficient. Those are of the electrons alone, and count the undoped crystal's own among them.", "The values without an axis are for grains of all orientations side by side.", "While one sign of carrier conducts, the coefficient depends on how the relaxation time changes with energy, and not on its length. The second set of values has scattering in proportion to the density of states, which in doped crystals missed measurements by more, nearly always falling short, and sometimes had the wrong sign.", "Doping only moves the Fermi level in the static crystal's bands, which is crude at 10²¹ per cm³. Phonon drag and polarons are left out, and whether the crystal can be so doped or so heated isn't calculated."], "caution": "Some of these results are doubtful; see the notes after them.", "structure": {"cell": {"a": 7.205, "c": 4.28}, "sites": [["Ca", "3f", 0.413, 0, 0], ["Ag", "3g", 0.7498, 0, 0.5], ["As", "1a", 0, 0, 0], ["As", "2d", "1/3", "2/3", 0.5]], "relaxed_in": "r²SCAN", "starting_structure": "a measured one from the Crystallography Open Database"}, "values": {"net_doping_per_cm3": [1e+18, 1e+19, 1e+20, 1e+21], "seebeck_coefficient_microvolt_per_K": {"300 K": [-76, -68, -19, null], "600 K": [-1, -85, -41, null], "900 K": [8, -54, -66, null]}, "seebeck_coefficient_with_scattering_by_density_of_states_microvolt_per_K": {"300 K": [-126, -52, 3, null], "600 K": [-73, -73, 7, null], "900 K": [-57, -63, 7, null]}, "seebeck_coefficient_by_axis_microvolt_per_K": {"a": {"300 K": [-79, -88, -24, null], "600 K": [-33, -114, -48, null], "900 K": [-39, -98, -74, null]}, "c": {"300 K": [-74, -55, -12, null], "600 K": [18, -62, -27, null], "900 K": [42, -17, -51, null]}}, "conductivity_over_relaxation_time_1e18_per_ohm_m_s": {"300 K": [0.68, 2.9, 13, null], "600 K": [1.9, 2.9, 12, null], "900 K": [3.2, 3.6, 12, null]}, "conductivity_over_relaxation_time_by_axis_1e18_per_ohm_m_s": {"a": {"300 K": [0.35, 1.7, 12, null], "600 K": [1.1, 1.9, 12, null], "900 K": [2.0, 2.5, 12, null]}, "c": {"300 K": [1.4, 5.2, 14, null], "600 K": [3.6, 4.9, 13, null], "900 K": [5.7, 5.9, 13, null]}}, "undoped_seebeck_coefficient_microvolt_per_K": {"300 K": 20, "600 K": 18, "900 K": 17}, "undoped_seebeck_coefficient_with_scattering_by_density_of_states_microvolt_per_K": {"300 K": -60, "600 K": -64, "900 K": -55}, "undoped_seebeck_coefficient_by_axis_microvolt_per_K": {"a": {"300 K": 25, "600 K": -12, "900 K": -30}, "c": {"300 K": 18, "600 K": 36, "900 K": 49}}, "undoped_conductivity_over_relaxation_time_1e18_per_ohm_m_s": {"300 K": 0.61, "600 K": 1.9, "900 K": 3.2}, "undoped_conductivity_over_relaxation_time_by_axis_1e18_per_ohm_m_s": {"a": {"300 K": 0.31, "600 K": 1.1, "900 K": 2.0}, "c": {"300 K": 1.2, "600 K": 3.6, "900 K": 5.7}}, "undoped_carriers_of_each_sign_per_cm3": {"300 K": 8.5e+17, "600 K": 3.6e+18, "900 K": 7.7e+18}, "fermi_level_above_the_conduction_band_bottom_eV": {"300 K": [-0.01, 0.08, 0.44, null], "600 K": [-0.01, 0.07, 0.43, null], "900 K": [0.01, 0.06, 0.4, null]}, "conductivity_mass_in_electron_masses": {"300 K": [0.081, 0.099, 0.22, null], "600 K": [0.1, 0.11, 0.23, null], "900 K": [0.13, 0.13, 0.23, null]}, "seebeck_mass_in_electron_masses": {"300 K": [0.15, 0.11, 0.14, null], "600 K": [0.12, 0.11, 0.15, null], "900 K": [0.12, 0.11, 0.16, null]}, "highest_power_factor_over_relaxation_time_1e10_W_per_m_K2_s": {"300 K": 1.9, "600 K": 2.5, "900 K": 6.8}, "doping_at_that_power_factor_per_cm3": {"300 K": 5e+18, "600 K": 2e+19, "900 K": 2e+20}, "seebeck_coefficient_at_that_power_factor_microvolt_per_K": {"300 K": -112, "600 K": -79, "900 K": -65}, "gap_of_these_bands_eV": 0.07}, "ground_state": {"method": "r²SCAN", "program": "dft", "energy_above_hull_meV_per_atom": 0, "magnetic_order": "none"}, "notes_on_the_results": {"notes": ["The bands are r²SCAN's, corrected by a fit to HSE06's own levels at 51 k-points. Near the edges the fit misses a point that is left out of it by about 7 meV, on average.", "The bands have a gap of 0.07 eV, against a gap of 0.06 eV in r²SCAN with spin–orbit coupling. A narrow gap or an overlap can change much with the method, and these results with it. HSE06 was made self-consistent on a thin k-mesh, which can widen a narrow gap by about 0.05 eV.", "Within 0.3 eV of their bottom, the conduction bands have minima at a point near k = (0.05, 0.02, 0) (one valley). Here k is in the reciprocal axes of the conventional cell. Valleys with a barrier of under 15 meV between them count as one.", "If the real crystal has a gap, even HSE06 may leave it too narrow or closed, since the structure was relaxed without one, which can move the bonds that set it.", "The undoped crystal's own electrons and holes change the coefficient by 10 μV/K or more up to 10¹⁸ per cm³ at 300 K, up to 10¹⁹ at 600 K and up to 10¹⁹ at 900 K, and the second set's often at heavier doping and lower temperature too. Those values, of which some even have their sign reversed, hang on the gap, and on giving electrons and holes the same relaxation time.", "The undoped values hang on the gap, and the coefficient above all on the assumption that electrons and holes have the same relaxation time. At 300, 600 and 900 K the two sets disagree even in its sign, so the bands alone don't settle it.", "A null Seebeck coefficient at one doping is where the Fermi level would lie over 0.5 eV beyond the gap, which wasn't calculated.", "The highest power factor is sought among the dopings of 10¹⁷ to 10²¹ per cm³ that give the coefficient the carriers' own sign, and leave the Fermi level within 0.5 eV of the gap. At 900 K it is still rising at one of those limits. At 600 and 900 K its coefficient is under 100 μV/K in size, so the carriers' own conduction of heat would leave a poor thermoelectric.", "The remaining notes are on the crystal's structure and ground state.", "The ground state's bands, in r²SCAN, touch or overlap only slightly, and that functional can close a real gap."]}, "run_times": {"this_property": ["r²SCAN+SOC single point with band energies, 5 runs (9 atoms, 112 k-points): from 17 s (bands at 9 k-points) to 28 s (bands at 50 k-points) on 16 vCPUs (AMD EPYC), summing to 1.7 min.", "r²SCAN+SOC single point with band energies (9 atoms, 112 k-points, bands at 6 k-points): 32 s on 4 vCPUs (AMD EPYC).", "Gaussian-process model of a hybrid's correction to the bands, 4 runs: 1 s each on 4 vCPUs (Intel Xeon), summing to 4 s.", "HSE06+SOC single point with band energies, 4 runs (9 atoms, 36 k-points, light settings): from 3.0 min (bands at 9 k-points) to 3.8 min (bands at 12 k-points) on 16 vCPUs (AMD EPYC), summing to 13 min.", "BoltzTraP2, band interpolation and Boltzmann transport (9 atoms, 10 bands, 94 irreducible k-points): 9 s on 4 vCPUs (Intel Xeon).", "BoltzTraP2, band interpolation and search for valleys (9 atoms, 10 bands, 94 irreducible k-points): 6 s on 4 vCPUs (Intel Xeon).", "Together these used 4.0 vCPU-hours."]}}